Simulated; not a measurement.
{"formula": "YbClF", "space_group": "P4/nmm", "property": "large polarons", "method": {"name": "r²SCAN, by Fröhlich's model and Feynman's solution of it, from the band masses, the Born charges and the vibrations at Γ", "program": "dft", "known_error": "In our tests on six simple semiconductors and halides, the electrons' coupling lay within 20% of the value that follows from measurements in five (listed by Devreese, arXiv:cond-mat/0004497) and was half of it in CuCl (whose measured phonon we took from memory), and holes, edges of d or f bands and compounds of Pb, Bi or Po weren't tested."}, "notes": ["Masses are in electron masses, at the polar phonons' energy from each band edge, and α is the Fröhlich coupling. The model leaves out short-range forces, which can trap a carrier whatever its α.", "The values leave out spin–orbit coupling.", "The remaining notes are on the crystal's structure and ground state.", "r²SCAN binds trivalent Yb too weakly, by about 0.6 eV for each Yb atom beyond its usual error, and divalent YbCl₂ by 0.4, in our tests against measurement.", "r²SCAN puts ytterbium's filled 4f states too high, so the real gap may be much wider than r²SCAN's.", "With spin–orbit coupling a gap in r²SCAN is usually too narrow, so it needn't be nearer the real one than the gap without."], "caution": "Some of these results are doubtful; see the notes after them.", "values": {"electron_frohlich_coupling": 2.59, "electron_polaron_binding_meV": 84, "electron_polaron_mass_m_e": 1.0, "hole_frohlich_coupling": null, "hole_polaron_binding_meV": null, "hole_polaron_mass_m_e": null, "mean_longitudinal_polar_phonon_meV": 31}, "structure": {"origin_choice": 2, "cell": {"a": 3.883, "c": 6.83}, "sites": [["Yb", "2c", 0.25, 0.25, 0.2045], ["Cl", "2c", 0.25, 0.25, 0.6445], ["F", "2a", 0.75, 0.25, 0]], "relaxed_in": "r²SCAN", "starting_structure": "a calculated one from the Materials Project"}, "ground_state": {"method": "r²SCAN", "program": "dft", "energy_above_hull_meV_per_atom": 0, "magnetic_order": "none"}, "notes_on_the_results": {"notes": ["ε∞ is 3.84 and ε₀ is 9.48, and 1/ε∞ − 1/ε₀, as a mean over directions, is 0.155. The longitudinal polar modes that screen most lie between 21 and 45 meV.", "Electrons, at Γ: the conductivity mass is 0.61, and α uses ⟨√m⟩² = 0.62. Summed over the polar modes, α is 2.59, and with a mean phonon of 31 meV the length √(ħ/2mω) is 13.9 Å. The polaron is bound by 84.4 meV, and its mass is 1.0.", "Holes, at A: their bands are flat in some direction, so they have no mass, and the model doesn't apply.", "A semilocal functional puts the filled 4f levels of Yb too high, which tends to make the screening too strong. A hole in those levels may really stay on one atom, which the model leaves out.", "With so narrow a calculated gap, ε∞ and a light band's mass can be far off, and the polarons' values with them."]}, "run_times": {"this_property": ["r²SCAN DFPT Γ-point phonons, permittivity and Born charges with their ground state (6 atoms, 192 k-points, 384-point k-mesh for the field's response in a reduced basis, 864-point k-mesh for the sum of the electric susceptibility): 99 s on 16 vCPUs (AMD EPYC).", "r²SCAN single point with band energies, 4 runs (6 atoms, 192 k-points): from 6 s (bands at 13 k-points) to 7 s (bands at 24 k-points) on 4 vCPUs (AMD EPYC), summing to 27 s.", "Together these used 28 vCPU-minutes."]}}